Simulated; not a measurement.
{"formula": "MgO", "space_group": "R-3m", "property": "spin–orbit splittings at the band edges", "method": {"name": "r²SCAN with spin–orbit coupling", "program": "dft", "known_error": "In our tests on 11 semiconductors with no atom heavier than tellurium, r²SCAN's split-off energies were typically 5% under the measured ones (in Carrier and Wei, arXiv:cond-mat/0403409), while its gaps are usually too narrow, and its spin splittings have had only one test against measurement (Sakano et al., arXiv:1205.3005)."}, "notes": ["The bands, and so the gap, were made self-consistent with spin–orbit coupling, with no atom moved.", "The crystal has an inversion, which with time reversal keeps every level twofold, so no band's spins are split.", "Coordinates of k are in the reciprocal axes of the conventional cell.", "The remaining notes are on the crystal's structure and ground state.", "The gap in r²SCAN is typically 20 to 30% too narrow, by our tests."], "values": {"r²SCAN_gap_without_the_coupling_eV": 4.99, "r²SCAN_gap_with_the_coupling_eV": 4.99, "valence_top_at": "near k = (0.04, 0.04, 0)", "conduction_bottom_at": "Γ", "valence_spin_splitting_meV": 0, "valence_spin_splitting_coefficient_α_eV_Å": 0, "conduction_spin_splitting_meV": 0, "conduction_spin_splitting_coefficient_α_eV_Å": 0}, "measured": ["Measured on MgO (NaCl type, Fm-3m): band gap 8.0 eV.", "Measured on MgO (Fm-3m): band gap 7.8 eV."], "structure": {"cell": {"a": 2.961, "c": 59.244}, "sites": [["Mg", "3a", 0, 0, 0], ["Mg", "3b", 0, 0, 0.5], ["Mg", "6c", 0, 0, 0.0846], ["Mg", "6c", 0, 0, 0.2077], ["Mg", "6c", 0, 0, 0.3756], ["O", "6c", 0, 0, 0.1461], ["O", "6c", 0, 0, 0.2692], ["O", "6c", 0, 0, 0.3129], ["O", "6c", 0, 0, 0.4385]], "relaxed_in": "r²SCAN", "starting_structure": "a calculated one from the Alexandria database"}, "ground_state": {"method": "r²SCAN", "program": "dft", "energy_above_hull_meV_per_atom": 66, "magnetic_order": "none"}, "notes_on_the_results": {"notes": ["Without the coupling, neither edge is a threefold level that lies clear of the other bands, so no split-off energy is given.", "The remaining notes are on the crystal's structure and ground state.", "The crystal lies 66 meV per atom above another structure of this formula, a measured one (COD 9006768) in space group Fm-3m."]}, "run_times": {"this_property": ["r²SCAN+SOC single point with band energies (16 atoms, 64 k-points, with a search for the band edges over many further k-points): 10 s on 16 vCPUs (AMD EPYC)."]}}